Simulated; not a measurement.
{"material": "amorphous Y₀.₈Si₀.₂O₁.₆ on monolayer WS₂", "family": "amorphous insulators on monolayer channels", "design": {"channel": "WS2", "host": "Y", "guest": "Si", "share": 0.2, "nitrogen": 0}, "what": "one periodic stack of amorphous Y₀.₈Si₀.₂O₁.₆ and monolayer WS₂, with two interfaces", "formula": "W12Y36H8O76S24Si9", "method": "A stack is periodic, with one perfect trigonal prismatic sheet of 12 formula units between the two faces of a film of the insulator. The film was melted and quenched alone by the learned potential PET-MAD, with every mass set to 25 u, and four hydrogens on each face, which extra anions balance (two H₂O in an oxide). Restraints kept it within 21 Å, the anions apart, and each hydrogen on an anion near its face. That potential, with D3's dispersion, laid the sheet on the film and set the stack's height. Then r²SCAN+rVV10 relaxed its atoms for up to about eight steps at Γ, and r²SCAN at one other k-point lined up the sheet and the film's middle by the potentials at their atoms. The insulator's edges are medians over 6 cells of the glass alone, which PET-MAD quenched and r²SCAN relaxed. They are from PBE0 with 1/ε∞ of exact exchange, in one snapshot of PET-MAD's zero-point and 300 K vibrations. The sheet is cut from the 2H crystal, as r²SCAN+rVV10 relaxes that. Its edges are the free sheet's in HSE06, each moved as spin–orbit coupling moves r²SCAN's. The code is our DFT code, but for the crystal, the spin–orbit shifts and the glass's ε∞, which are VASP's.", "check_against_measurements": {"summary": "This method failed its check, against 20 barriers for holes by photoemission on MoS₂ and WS₂ of one or more layers. A change of insulator was 1.31 eV off (root mean square), where 0.5 was allowed and predicting no change gives 1.28. The values were 1.0 eV off, and the worst, one each of TiO₂ and ZnO, 2.5 eV. Three changes of channel on silica were 0.95 eV off, against 0.57. Six conduction edges by internal photoemission were from 0.4 eV too low to 1.4 eV too high. These figures are from before hydrogen was tethered to the anions in the melt. The channel's gap, which the barrier for electrons subtracts, is unchecked, as are the density, the permittivity and the bonds.", "properties": {}}, "caveats": ["The barriers rest on the dipoles of the film's faces, which the potential and the assumed amount of hydrogen set, and the standard errors leave that out. The potential feels no long-range field, and nothing keeps a film unpolarised. So a stack's barriers are for the film's middle, between faces whose own can differ by 2 eV. An insulator that is grown on a sheet may meet it quite differently, and its screening of the sheet's gap isn't included.", "A stack has a gap if r²SCAN gives it over 0.3 eV at its one k-point. The others are averaged in, and the mean is unsound if they are the majority.", "By our own rule, a cell is partly crystallised if its cations' strongest Bragg peak is over half a perfect crystal's. Glassy ones have 0.15 to 0.4 of it, and some lie between.", "The hybrid's gaps of these glasses can miss those of real films by about 2 eV either way. Silica's is 9.9 eV against a measured 8.9 (Afanas'ev and Stesmans, 2000).", "The quick quench leaves defects in some films, such as molecules of water, or silicon with under four anions."], "against_photoemission": "This very pair wasn't compared. In the check's Y₂O₃ on monolayer WS₂, the barrier for holes is 1.40 eV below one group's measured value. This design may miss by another amount.", "this_stack": {"electron_barrier_ev": 2.884, "hole_barrier_ev": 1.296, "r2scan_gap_at_one_k_point_ev": 1.514}, "mean_of_all_stacks": {"electron_barrier_ev": 3.107, "hole_barrier_ev": 1.074, "percent_with_a_gap": 100.0}, "partly_crystallised": false, "strongest_bragg_peak_of_the_cations": 0.269, "closest_pair_across_without_hydrogen": {"atoms": "S–O", "angstrom": 2.85}, "hydrogens_on_no_anion": 0, "quench_ps": 14.4, "structure_from_learned_potential": {"lattice_angstrom": [[10.97, 0.0, 0.0], [-5.485, 9.5, 0.0], [0.0, 0.0, 25.489]], "sites_fractional": [["W", 0.1712, 0.6476, 0.0408], ["S", 0.8372, 0.3123, 0.9797], ["S", 0.8375, 0.316, 0.1023], ["W", 0.3378, 0.9818, 0.0417], ["S", 0.0052, 0.6487, 0.9794], ["S", 0.0048, 0.6459, 0.1022], ["W", 0.1724, 0.1473, 0.0431], ["S", 0.8383, 0.8163, 0.9815], ["S", 0.8373, 0.8117, 0.1041], ["W", 0.3388, 0.4814, 0.041], ["S", 0.002, 0.1439, 0.9847], ["S", 0.0053, 0.1502, 0.1043], ["W", 0.5041, 0.8143, 0.0424], ["S", 0.171, 0.479, 0.9799], ["S", 0.1728, 0.4821, 0.1013], ["W", 0.5039, 0.314, 0.0412], ["S", 0.1705, 0.9817, 0.9809], ["S", 0.1713, 0.9801, 0.1037], ["W", 0.672, 0.6476, 0.0417], ["S", 0.3352, 0.3127, 0.98], ["S", 0.339, 0.3169, 0.103], ["W", 0.836, 0.9788, 0.0445], ["S", 0.5075, 0.6498, 0.9805], ["S", 0.5042, 0.6472, 0.1027], ["W", 0.6699, 0.1479, 0.042], ["S", 0.3393, 0.8154, 0.9802], ["S", 0.3361, 0.8136, 0.1026], ["W", 0.8383, 0.4814, 0.0405], ["S", 0.5043, 0.1478, 0.9802], ["S", 0.5039, 0.1486, 0.1031], ["W", 0.0049, 0.814, 0.042], ["S", 0.6706, 0.4808, 0.9795], ["S", 0.6718, 0.4808, 0.1022], ["W", 0.0042, 0.3152, 0.042], ["S", 0.6722, 0.9807, 0.9828], ["S", 0.6688, 0.9815, 0.1044], ["O", 0.2729, 0.3955, 0.5094], ["Y", 0.9046, 0.9669, 0.4536], ["O", 0.1813, 0.6951, 0.7379], ["O", 0.4901, 0.0338, 0.5054], ["Si", 0.1317, 0.2657, 0.5398], ["Y", 0.6218, 0.7571, 0.5266], ["Y", 0.2292, 0.3957, 0.853], ["O", 0.1068, 0.3594, 0.5838], ["O", 0.8116, 0.1599, 0.6338], ["O", 0.755, 0.567, 0.7622], ["Y", 0.3714, 0.494, 0.618], ["O", 0.3336, 0.8808, 0.4135], ["Y", 0.2624, 0.0841, 0.3818], ["O", 0.5223, 0.1632, 0.367], ["O", 0.5098, 0.2599, 0.5719], ["O", 0.5734, 0.9297, 0.3492], ["Y", 0.9266, 0.3964, 0.6003], ["O", 0.6135, 0.0598, 0.8761], ["O", 0.2227, 0.2376, 0.7934], ["Y", 0.2796, 0.7647, 0.594], ["O", 0.0374, 0.3622, 0.3741], ["Y", 0.3121, 0.0663, 0.535], ["O", 0.38, 0.6284, 0.3491], ["Y", 0.2899, 0.7748, 0.3346], ["O", 0.6584, 0.8699, 0.4567], ["O", 0.0979, 0.9981, 0.7324], ["O", 0.1984, 0.3858, 0.2592], ["O", 0.3393, 0.6556, 0.6602], ["O", 0.7601, 0.4811, 0.5937], ["O", 0.5506, 0.5226, 0.5562], ["Si", 0.4251, 0.0896, 0.6609], ["O", 0.4082, 0.9976, 0.6084], ["O", 0.0593, 0.9001, 0.4262], ["Y", 0.9433, 0.4651, 0.326], ["Y", 0.6183, 0.3945, 0.3467], ["O", 0.8347, 0.8234, 0.7834], ["O", 0.6477, 0.4072, 0.4943], ["Y", 0.8996, 0.1242, 0.3464], ["O", 0.8916, 0.4039, 0.6887], ["O", 0.8268, 0.8842, 0.3663], ["O", 0.7512, 0.9309, 0.8681], ["O", 0.3631, 0.8663, 0.8233], ["O", 0.8437, 0.827, 0.5269], ["O", 0.8073, 0.2268, 0.2993], ["Si", 0.1723, 0.5062, 0.2358], ["Y", 0.7194, 0.7595, 0.7052], ["O", 0.3595, 0.6404, 0.8736], ["Y", 0.2417, 0.3981, 0.3417], ["O", 0.0641, 0.6573, 0.3749], ["O", 0.1097, 0.9087, 0.628], ["Y", 0.4496, 0.3977, 0.4575], ["O", 0.7507, 0.6269, 0.8574], ["O", 0.8566, 0.687, 0.6684], ["O", 0.6459, 0.9263, 0.6872], ["Y", 0.6291, 0.1266, 0.5668], ["O", 0.2347, 0.5087, 0.7787], ["Y", 0.1664, 0.6546, 0.8241], ["O", 0.8141, 0.567, 0.3154], ["O", 0.4402, 0.6045, 0.4583], ["O", 0.7556, 0.3134, 0.7989], ["Y", 0.5618, 0.0287, 0.4256], ["O", 0.7962, 0.4076, 0.4125], ["Y", 0.114, 0.1022, 0.6524], ["Y", 0.1301, 0.4956, 0.7025], ["Y", 0.7534, 0.1865, 0.7248], ["O", 0.5375, 0.701, 0.7635], ["O", 0.8187, 0.2906, 0.53], ["O", 0.1414, 0.5885, 0.2825], ["O", 0.8139, 0.1264, 0.4212], ["Y", 0.3247, 0.1296, 0.7608], ["O", 0.5815, 0.0241, 0.774], ["Y", 0.9681, 0.7873, 0.3472], ["Y", 0.6988, 0.4529, 0.6861], ["O", 0.5491, 0.5481, 0.6734], ["O", 0.9095, 0.1756, 0.7744], ["O", 0.5105, 0.3362, 0.7478], ["O", 0.0112, 0.7313, 0.8077], ["O", 0.5934, 0.199, 0.6687], ["O", 0.5574, 0.2817, 0.2693], ["O", 0.1857, 0.1711, 0.5691], ["Y", 0.3992, 0.4594, 0.7456], ["O", 0.4598, 0.4704, 0.8352], ["O", 0.1142, 0.1585, 0.3606], ["O", 0.3012, 0.6254, 0.1998], ["O", 0.3392, 0.1724, 0.6674], ["O", 0.0717, 0.6221, 0.6197], ["Y", 0.8635, 0.2497, 0.8502], ["Si", 0.304, 0.5581, 0.4952], ["O", 0.682, 0.5684, 0.4197], ["Y", 0.5873, 0.699, 0.8457], ["Si", 0.8487, 0.6891, 0.8054], ["O", 0.3546, 0.9692, 0.7074], ["O", 0.1619, 0.5513, 0.4771], ["O", 0.0152, 0.1855, 0.4957], ["Y", 0.5808, 0.0944, 0.2949], ["O", 0.0346, 0.1788, 0.872], ["O", 0.4146, 0.3634, 0.374], ["O", 0.0238, 0.4318, 0.2011], ["Si", 0.7491, 0.9911, 0.6355], ["Y", 0.4294, 0.8175, 0.7331], ["O", 0.4026, 0.8987, 0.257], ["O", 0.1727, 0.8299, 0.535], ["O", 0.9094, 0.6103, 0.4876], ["Y", 0.9506, 0.7393, 0.577], ["Y", 0.9964, 0.0533, 0.7974], ["O", 0.8694, 0.9516, 0.6478], ["Y", 0.6141, 0.3889, 0.8235], ["Y", 0.9412, 0.3312, 0.4545], ["Si", 0.5, 0.0237, 0.8273], ["O", 0.455, 0.1437, 0.8308], ["Y", 0.1331, 0.748, 0.4527], ["Si", 0.7745, 0.5125, 0.4524], ["O", 0.3698, 0.6492, 0.5498], ["O", 0.6521, 0.9266, 0.5832], ["O", 0.3262, 0.1747, 0.4639], ["Si", 0.6201, 0.4203, 0.5573], ["Y", 0.5893, 0.7509, 0.3827], ["O", 0.1828, 0.9157, 0.3223], ["O", 0.2299, 0.3619, 0.6807], ["O", 0.0504, 0.4463, 0.8608], ["Y", 0.0688, 0.7942, 0.7027], ["H", 0.3316, 0.9134, 0.2408], ["H", 0.3483, 0.7187, 0.2156], ["H", 0.5864, 0.3343, 0.2371], ["H", 0.9754, 0.3309, 0.2027], ["H", 0.656, 0.9959, 0.8762], ["H", 0.7899, 0.9328, 0.9022], ["H", 0.0215, 0.1422, 0.9075], ["H", 0.3572, 0.6818, 0.9067]]}, "structure_after_r2scan": {"lattice_angstrom": [[10.97, 0.0, 0.0], [-5.485, 9.5, 0.0], [0.0, 0.0, 25.489]], "sites_fractional": [["W", 0.1792, 0.6112, 0.0451], ["S", 0.8456, 0.2773, 0.9832], ["S", 0.8455, 0.2784, 0.1064], ["W", 0.3461, 0.9465, 0.0455], ["S", 0.0132, 0.6129, 0.9835], ["S", 0.0132, 0.611, 0.1069], ["W", 0.1802, 0.1117, 0.0466], ["S", 0.8462, 0.7793, 0.9846], ["S", 0.846, 0.7766, 0.1081], ["W", 0.3466, 0.4452, 0.0451], ["S", 0.0111, 0.108, 0.9867], ["S", 0.013, 0.1128, 0.1081], ["W", 0.5121, 0.778, 0.0461], ["S", 0.1798, 0.4441, 0.9833], ["S", 0.1802, 0.4447, 0.1061], ["W", 0.5128, 0.2787, 0.0455], ["S", 0.1789, 0.9457, 0.9842], ["S", 0.1796, 0.9446, 0.1077], ["W", 0.6799, 0.6118, 0.0458], ["S", 0.3452, 0.2773, 0.9838], ["S", 0.3471, 0.2797, 0.1075], ["W", 0.8444, 0.9432, 0.0474], ["S", 0.5146, 0.6129, 0.984], ["S", 0.5123, 0.6111, 0.1074], ["W", 0.6783, 0.1118, 0.0455], ["S", 0.3463, 0.78, 0.9844], ["S", 0.345, 0.7793, 0.1065], ["W", 0.8467, 0.4454, 0.0449], ["S", 0.5122, 0.1125, 0.984], ["S", 0.5126, 0.1124, 0.1075], ["W", 0.0129, 0.7783, 0.0458], ["S", 0.6791, 0.4452, 0.9836], ["S", 0.6804, 0.4449, 0.107], ["W", 0.0129, 0.2787, 0.0455], ["S", 0.6789, 0.9444, 0.9855], ["S", 0.6773, 0.9452, 0.1081], ["O", 0.2671, 0.4047, 0.5068], ["Y", 0.9009, 0.9793, 0.4518], ["O", 0.1835, 0.7071, 0.7363], ["O", 0.4852, 0.0402, 0.5049], ["Si", 0.1281, 0.2774, 0.539], ["Y", 0.6192, 0.7668, 0.5241], ["Y", 0.2312, 0.409, 0.8502], ["O", 0.1048, 0.3739, 0.5822], ["O", 0.8111, 0.1698, 0.6317], ["O", 0.7537, 0.5766, 0.7603], ["Y", 0.3697, 0.5033, 0.6159], ["O", 0.3284, 0.8958, 0.4108], ["Y", 0.2571, 0.0929, 0.3818], ["O", 0.5208, 0.1761, 0.3655], ["O", 0.507, 0.2693, 0.571], ["O", 0.5713, 0.9433, 0.3478], ["Y", 0.9237, 0.4078, 0.5989], ["O", 0.6202, 0.0718, 0.8753], ["O", 0.2208, 0.2459, 0.7931], ["Y", 0.2781, 0.7747, 0.5916], ["O", 0.0315, 0.3724, 0.3744], ["Y", 0.3077, 0.0764, 0.5353], ["O", 0.3738, 0.6418, 0.3472], ["Y", 0.2818, 0.7855, 0.3328], ["O", 0.6536, 0.8799, 0.4546], ["O", 0.0944, 0.0071, 0.7318], ["O", 0.1871, 0.3867, 0.2629], ["O", 0.3396, 0.666, 0.6584], ["O", 0.7576, 0.4926, 0.5922], ["O", 0.546, 0.5301, 0.5534], ["Si", 0.4236, 0.0994, 0.6603], ["O", 0.4052, 0.0067, 0.6077], ["O", 0.0539, 0.9099, 0.4249], ["Y", 0.9366, 0.4759, 0.3281], ["Y", 0.612, 0.4051, 0.3457], ["O", 0.8311, 0.8306, 0.7829], ["O", 0.6452, 0.4144, 0.4929], ["Y", 0.8976, 0.1368, 0.3452], ["O", 0.8897, 0.4126, 0.6874], ["O", 0.8226, 0.8969, 0.3648], ["O", 0.7599, 0.9431, 0.8658], ["O", 0.3657, 0.874, 0.8258], ["O", 0.8408, 0.8376, 0.5247], ["O", 0.8061, 0.24, 0.2966], ["Si", 0.1605, 0.5043, 0.2372], ["Y", 0.7199, 0.7691, 0.7029], ["O", 0.3714, 0.6473, 0.8753], ["Y", 0.2373, 0.4105, 0.3448], ["O", 0.0608, 0.6706, 0.3738], ["O", 0.1088, 0.9215, 0.6263], ["Y", 0.4469, 0.4074, 0.4574], ["O", 0.751, 0.6331, 0.8562], ["O", 0.8564, 0.697, 0.6667], ["O", 0.6464, 0.9378, 0.6854], ["Y", 0.6251, 0.1345, 0.5659], ["O", 0.2333, 0.5188, 0.777], ["Y", 0.1671, 0.6659, 0.8212], ["O", 0.8088, 0.5789, 0.3153], ["O", 0.4349, 0.6131, 0.4557], ["O", 0.7552, 0.3222, 0.7966], ["Y", 0.5581, 0.0402, 0.4247], ["O", 0.7941, 0.4188, 0.4109], ["Y", 0.1119, 0.1134, 0.652], ["Y", 0.1291, 0.5076, 0.6996], ["Y", 0.7519, 0.1943, 0.7228], ["O", 0.5364, 0.7096, 0.7603], ["O", 0.8136, 0.3005, 0.5292], ["O", 0.1303, 0.5931, 0.2812], ["O", 0.8088, 0.1374, 0.4199], ["Y", 0.3225, 0.1383, 0.7598], ["O", 0.5819, 0.0307, 0.7735], ["Y", 0.9618, 0.7991, 0.3462], ["Y", 0.6976, 0.4618, 0.684], ["O", 0.5487, 0.5577, 0.671], ["O", 0.9107, 0.1858, 0.7733], ["O", 0.5087, 0.3447, 0.7458], ["O", 0.011, 0.7402, 0.8062], ["O", 0.5924, 0.2086, 0.6672], ["O", 0.5592, 0.2953, 0.2676], ["O", 0.1857, 0.1867, 0.5691], ["Y", 0.3981, 0.469, 0.7427], ["O", 0.4611, 0.4812, 0.8318], ["O", 0.1077, 0.1682, 0.3639], ["O", 0.2905, 0.6197, 0.2004], ["O", 0.3364, 0.1812, 0.6668], ["O", 0.072, 0.6336, 0.6204], ["Y", 0.8665, 0.2635, 0.8473], ["Si", 0.3001, 0.5682, 0.4934], ["O", 0.6778, 0.5777, 0.4192], ["Y", 0.592, 0.7098, 0.8411], ["Si", 0.8484, 0.6973, 0.8038], ["O", 0.3548, 0.9803, 0.7072], ["O", 0.1584, 0.5635, 0.4758], ["O", 0.009, 0.1942, 0.496], ["Y", 0.5782, 0.1058, 0.2938], ["O", 0.0361, 0.194, 0.8731], ["O", 0.4094, 0.3731, 0.374], ["O", 0.017, 0.4251, 0.1996], ["Si", 0.7483, 0.0007, 0.6332], ["Y", 0.4301, 0.8269, 0.7301], ["O", 0.3957, 0.9107, 0.2556], ["O", 0.1681, 0.8393, 0.5344], ["O", 0.9064, 0.6203, 0.4864], ["Y", 0.9476, 0.7519, 0.5755], ["Y", 0.995, 0.0618, 0.7978], ["O", 0.8679, 0.9597, 0.6451], ["Y", 0.6131, 0.398, 0.8204], ["Y", 0.9352, 0.34, 0.4545], ["Si", 0.5022, 0.0323, 0.8269], ["O", 0.4562, 0.152, 0.8296], ["Y", 0.1298, 0.7611, 0.4516], ["Si", 0.7711, 0.5221, 0.4513], ["O", 0.3677, 0.6583, 0.548], ["O", 0.6492, 0.9348, 0.5814], ["O", 0.324, 0.1839, 0.4639], ["Si", 0.6174, 0.4292, 0.5557], ["Y", 0.5846, 0.763, 0.3805], ["O", 0.1764, 0.9274, 0.3206], ["O", 0.2279, 0.372, 0.6791], ["O", 0.0533, 0.4608, 0.861], ["Y", 0.0698, 0.805, 0.6998], ["H", 0.3245, 0.9288, 0.2413], ["H", 0.3336, 0.7147, 0.2145], ["H", 0.5975, 0.3511, 0.2365], ["H", 0.9439, 0.3406, 0.2162], ["H", 0.663, 0.0085, 0.8748], ["H", 0.7995, 0.9471, 0.8999], ["H", 0.0217, 0.1539, 0.9079], ["H", 0.3672, 0.7054, 0.9029]]}, "definitions": "The barrier for holes is the channel's valence edge less the insulator's, and that for electrons is the insulator's conduction edge less the channel's. By our own rule, the glass's valence edge passes over one filled level for every 20 anions, which in oxides usually puts it 0.2 to 0.7 eV under the highest, and with nitrogen can put it further. Its conduction edge passes over up to as many empty levels that are spread over fewer than ten atoms.", "run_times": ["r²SCAN and HSE06 on the channel in our DFT code, 2 runs (3 to 12 atoms): 22 to 28 s each on 16 vCPUs (AMD EPYC, Intel Xeon).", "melt, quench and vibrations of the glass with PET-MAD, 6 runs (104 atoms): 2,905 to 3,006 s each on 4 vCPUs (AMD EPYC).", "r²SCAN relaxation of the glass in our DFT code, 6 runs (104 atoms): 149 to 583 s each on 16 vCPUs (AMD EPYC, Intel Xeon).", "levels of the glass in our DFT code, once with HSE06 and twice with dielectric-dependent PBE0, 6 runs (104 atoms): 224 to 432 s each on 16 vCPUs (AMD EPYC, Intel Xeon).", "melt and quench of the film with PET-MAD, 16 runs (129 atoms): 1,151 to 1,477 s each on 4 vCPUs (AMD EPYC, Intel Xeon).", "relaxation of the sheet on the film with PET-MAD and D3, 16 runs (165 atoms): 363 to 841 s each on 4 vCPUs (AMD EPYC).", "r²SCAN+rVV10 relaxation of the stack in our DFT code, 16 runs (165 atoms): 59 to 158 s each on 16 vCPUs (AMD EPYC, Intel Xeon)."]}